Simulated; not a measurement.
{"step": "O–H → H on another O, sought towards the channel's middle, in a cell of charge +1", "site": "one of the stack's own O atoms", "place": "6.7 Å into the amorphous InGaZn₄O₇ from interface 1, amorphous InGaZn₄O₇ under amorphous HfO₂", "stack": "amorphous HfO₂ on amorphous InGaZn₄O₇", "series": ["a proton's hop in amorphous InGaZn₄O₇, towards the channel's middle, in a stack of amorphous HfO₂ on amorphous InGaZn₄O₇, by its depth at interface 1, amorphous InGaZn₄O₇ under amorphous HfO₂"], "model": "The clean cell has 263 atoms and is 11.0 × 11.0 Å in the plane. It repeats 14 Å of amorphous InGaZn₄O₇ and 12 Å of amorphous HfO₂, with no vacuum. The periodic stack has 14 Å of amorphous InGaZn₄O₇ and 12 Å of amorphous HfO₂, with two abrupt interfaces and no hydrogen. Both glasses were melted and quenched together, with walls to keep their cations from mixing, on the learned potential NEP89, and then annealed on the learned potential PET-MAD, while a restraint kept the layers from polarising along the normal. This one was chosen from 10 that r²SCAN relaxed, by their energies, gaps, built-in fields and odd coordinations. r²SCAN aged it by keeping whichever of 560 local disturbances lowered it, and relaxed its atoms and its period at a fixed area. It is one model of many possible local structures.", "method": "Plane-wave PAW DFT in our DFT code, with waves that fade out about a cutoff of 510 eV and end at 561, the one k-point (¼, ¼, ¼) and 0.01 eV of Gaussian smearing. A model of springs sketched routes for this step, with its possible partners and the sides from which they meet. A learned potential followed those, and proposed 2 routes. The meta-GGA r²SCAN took a single point at each one's top, and relaxed the ends of the lowest 1, with all atoms free in a fixed lattice. It ran a climbing-image nudged elastic band of five inner images on 1 of them. The screened hybrid HSE06 then relaxed that route's ends and band again. The values in the double range-separated hybrid HISS are single points on HSE06's structures. A charge's periodic images are removed by this study's own solution of Komsa and Pasquarello's model for layered dielectrics. A band edge is the bulk's in the same functional, lined up by the potential in its layer. Every functional's start, top and end were solved with a search for lower electronic states. This is one step at one site of one model, and another mechanism can be lower. The energies have no vibrations, tunnelling or temperature.", "known_errors": "Against 10 measured activation energies of H₂'s reaction with dangling bonds and of the H's loss, with zero-point terms, HSE06 was 0.35 eV off on average (16% of their size). That missed our marks, but beat predicting no change between like cases. The others' mean misses were: HISS 0.36 eV (17%), r²SCAN 0.39 eV (18%). At the Si and Ge of a channel, its barriers counted from H₂ in the gas were on average 0.33 eV too low (21%), and its energies to free an H atom 0.48 eV too high (18%). Some of the measured barriers count from H₂ dissolved in the oxide, which could move that first error by 0.1 eV (6%) either way. Those are all in Si, SiGe, SiC or SiO₂, and no other material's, passivant's or step's energy was checked. In 162 cases drawn at random, a wider search from another seed found a top over 0.1 eV lower in r²SCAN for 11, by up to 1.05 eV (65% of its barrier). In 124 cases, VASP's r²SCAN barrier on the same structures differed by 0.01 eV on average (0.9%).", "notes": ["In HSE06 and r²SCAN the start lies under 0.03 eV below the top, and so is hardly a minimum.", "The two paths differ in whether Zn49–O86 changes, so some of the functionals' spread may come from that."], "conventions": "The reaction energy is the end's less the start's. Each is this route's own local minimum, with the reactants or the products side by side, and their lowest form can lie well under it. Atoms keep their numbers in the clean stack, but for added ones and the site's own H, which follow those, and z runs across the layers. Each near atom is given in one periodic image, so a bond may cross the cell's edge. An IAO charge is an atom's charge in our DFT code's intrinsic atomic orbitals. This thin cell's gap is wider than the bulk's, so it can hold a carrier on atoms that it would leave in a thick layer.", "bonds_in_HSE06": {"broken": ["Zn49–O74", "O86–H264"], "formed": ["Zn49–O86", "O74–H264"]}, "barrier_eV": {"HSE06": 0.02, "HISS": 0.05, "r²SCAN": 0.01}, "reverse_barrier_eV": {"HSE06": 0.23, "HISS": 0.26, "r²SCAN": 0.22}, "reaction_energy_eV": {"HSE06": -0.21, "HISS": -0.21, "r²SCAN": -0.21}, "agreement_of_the_functionals": {"spread_of_the_barrier": "0.04 eV, where HSE06's barrier is 0.02 eV", "all_give_the_reaction_energy_one_sign": true}, "paths": {"HSE06": {"distance_along_it_angstrom": [0.0, 0.25, 0.41, 0.58, 0.76, 0.94, 1.12], "uncorrected_energy_eV": [0.0, 0.02, -0.03, -0.12, -0.18, -0.21, -0.21], "lengths_angstrom": {"Zn49–O74": [2.03, 2.12, 2.16, 2.23, 2.33, 2.43, 2.51], "Zn49–O86": [2.33, 2.24, 2.2, 2.14, 2.06, 2.02, 2.0], "O74–H264": [1.49, 1.29, 1.13, 1.04, 1.01, 1.0, 1.0], "O86–H264": [1.02, 1.11, 1.26, 1.4, 1.49, 1.53, 1.55]}}, "r²SCAN": {"distance_along_it_angstrom": [0.0, 0.23, 0.39, 0.55, 0.72, 0.91, 1.06], "uncorrected_energy_eV": [0.0, 0.01, -0.03, -0.11, -0.17, -0.2, -0.2], "lengths_angstrom": {"Zn49–O74": [2.04, 2.11, 2.16, 2.22, 2.32, 2.43, 2.49], "O74–H264": [1.51, 1.31, 1.15, 1.05, 1.02, 1.01, 1.0], "O86–H264": [1.02, 1.11, 1.25, 1.39, 1.49, 1.54, 1.56]}}}, "hydrogen's_vibrations_in_r²SCAN": {"moving_atoms_with_all_others_held": ["H264"], "harmonic_modes_per_cm": {"start": [943, 1199, 2518], "top": [753, 1327, 1592], "end": [1024, 1245, 2851]}, "note": "The top's unstable mode needs atoms that are held here, so it isn't among these, and the top's zero-point term keeps a mode too many.", "zero_point_energy_to_add_eV": {"barrier": {"H": -0.061, "D": -0.043}, "reverse_barrier": {"H": -0.09, "D": -0.063}, "reaction_energy": {"H": 0.029, "D": 0.02}}}, "rates": {"about": "Estimates as (kT/h) exp(−barrier/kT), with any zero-point term above, and with no entropy or tunnelling. They are for atoms that already lie as at that end, so the supply of a reactant isn't in them. A barrier under 0.15 eV has none, nor has a path with no top between its ends, or an end that is held or that lies over a dip. The isotope ratio is from the harmonic partition functions of the modes above. An error of 0.1 eV is a factor of 18 at 125 °C, and of 6 at 400 °C.", "reverse at 125 °C": {"log10_per_second": {"HISS": 10.8}, "rate_over_that_with_D_for_every_moving_H": 2.1}, "reverse at 400 °C": {"log10_per_second": {"HISS": 11.9}, "rate_over_that_with_D_for_every_moving_H": 1.4}}, "electrons_in_HSE06": {"gap of amorphous InGaZn₄O₇, eV": 2.47, "start": {"iao_charges": {"H264": 0.35, "O74": -1.09, "O86": -0.79}}, "top": {"iao_charges": {"H264": 0.34, "O74": -1.04, "O86": -0.82}}, "end": {"iao_charges": {"H264": 0.35, "O74": -0.94, "O86": -0.91}}}, "ends_in_HSE06": {"start": [{"atom": "H264", "bonds_angstrom": {"O86": 1.018}}, {"atom": "O74", "bonds_angstrom": {"Ga10": 1.85, "Zn65": 1.962, "Zn49": 2.03}, "bond_angles_degrees": [105.0, 126.8, 128.1]}, {"atom": "O86", "bonds_angstrom": {"H264": 1.018, "Ga11": 1.893, "Ga8": 1.908}, "bond_angles_degrees": [108.8, 114.8, 121.8]}], "end": [{"atom": "H264", "bonds_angstrom": {"O74": 0.996}}, {"atom": "O74", "bonds_angstrom": {"H264": 0.996, "Ga10": 1.872, "Zn65": 2.01}, "bond_angles_degrees": [96.5, 98.8, 136.1]}, {"atom": "O86", "bonds_angstrom": {"Ga8": 1.869, "Ga11": 1.875, "Zn49": 2.004}, "bond_angles_degrees": [108.7, 111.2, 130.4]}]}, "near_atoms_in_HSE06_angstrom": {"start": {"H264": [0.09, 0.09, 0.1], "O86": [1.0, 0.18, 0.56], "O74": [-0.9, -0.67, -0.71], "Zn49": [0.23, -2.01, 0.31], "Ga10": [-2.44, 0.19, -0.14], "Ga8": [2.18, 1.13, -0.6], "Zn65": [-0.01, -0.45, -2.44], "Ga11": [1.14, 0.64, 2.39], "Zn63": [-0.56, 2.7, -1.1], "O221": [2.16, -0.05, -2.04], "O109": [-2.48, -0.08, 1.65], "O89": [1.37, 2.7, -0.26], "O215": [-0.18, 1.48, -2.67], "O216": [-2.35, 2.08, -0.4], "O98": [-0.02, -0.46, 3.2], "O100": [2.12, -2.14, 1.48], "O76": [0.6, 2.3, 2.7], "O106": [3.76, 0.77, 0.23], "Ga4": [3.53, -0.9, 1.29], "O222": [0.06, -2.22, -3.19], "O143": [2.93, 0.42, 2.64], "O235": [-4.03, -0.53, -0.81]}, "top, those over 0.1 Å from the start": {"H264": [0.0, 0.0, 0.0]}, "end, those over 0.1 Å from the start": {"H264": [-0.38, -0.15, -0.25], "O86": [0.95, -0.03, 0.55], "O74": [-1.07, -0.56, -0.84], "Zn49": [0.51, -1.99, 0.48], "Ga10": [-2.59, 0.28, -0.13], "Ga8": [2.07, 1.0, -0.54], "Zn65": [-0.01, -0.44, -2.54], "Ga11": [1.11, 0.56, 2.32], "O100": [2.23, -2.24, 1.62]}}, "run_times": ["r²SCAN relaxation in our DFT code (263 atoms): 108 s on 16 vCPUs (AMD EPYC).", "r²SCAN single point with a search for lower states in our DFT code, 4 runs (263 to 264 atoms): 173 to 372 s each on 32 vCPUs (AMD EPYC).", "sketches of the reaction's routes from a model of springs: 6 s on 2 vCPUs (AMD EPYC).", "searches for saddles and their ends with a learned potential, and not DFT (264 atoms): 42 s on one shared H100.", "r²SCAN single point in our DFT code, 2 runs (264 atoms): 93 to 124 s each on 16 vCPUs (AMD EPYC).", "r²SCAN relaxation of a reaction's end in our DFT code, 2 runs (264 atoms): 263 to 298 s each on 16 vCPUs (AMD EPYC).", "r²SCAN elastic band in our DFT code (264 atoms): 554 s on 32 vCPUs (Intel Xeon).", "HSE06 relaxation in our DFT code (263 atoms): 42 s on one H200.", "HSE06 single point with a search for lower states in our DFT code (263 atoms): 1,211 s on 32 vCPUs (AMD EPYC).", "HSE06 relaxation of a reaction's end in our DFT code, 2 runs (264 atoms): 20 to 26 s each on one H200.", "HSE06 elastic band in our DFT code (264 atoms): 118 s on one H200.", "HSE06 single point with a search for lower states in our DFT code, 2 runs (264 atoms): 68 to 72 s each on one H200.", "HSE06 single point with a search for lower states in our DFT code (264 atoms): 63 s on one H100.", "HISS single point with a search for lower states in our DFT code, 2 runs (264 atoms): 85 to 95 s each on one H200.", "HISS single point with a search for lower states in our DFT code (263 atoms): 1,617 s on 32 vCPUs (AMD EPYC).", "HISS single point with a search for lower states in our DFT code (264 atoms): 95 s on one H100.", "r²SCAN displacements of hydrogen in our DFT code, 3 runs (264 atoms): 341 to 391 s each on 16 vCPUs (AMD EPYC)."]}